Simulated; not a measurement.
{"formula": "KZnB3O6", "space_group": "P-1", "property": "spin–orbit splittings at the band edges", "method": {"name": "r²SCAN with spin–orbit coupling", "program": "dft", "known_error": "In our tests on 11 semiconductors with no atom heavier than tellurium, r²SCAN's split-off energies were typically 5% under the measured ones (in Carrier and Wei, arXiv:cond-mat/0403409), while its gaps are usually too narrow, and its spin splittings have had only one test against measurement (Sakano et al., arXiv:1205.3005)."}, "notes": ["The bands, and so the gap, were made self-consistent with spin–orbit coupling, with no atom moved.", "The crystal has an inversion, which with time reversal keeps every level twofold, so no band's spins are split.", "Coordinates of k are in the reciprocal axes of the conventional cell.", "The remaining notes are on the crystal's structure and ground state.", "The gap in r²SCAN is typically 20 to 30% too narrow, by our tests."], "structure": {"cell": {"a": 6.737, "b": 6.927, "c": 7.058, "alpha": 63.16, "beta": 72.05, "gamma": 68.97}, "sites": [["K", "2i", 0.2413, 0.2049, 0.4212], ["Zn", "2i", 0.1733, 0.8522, 0.1284], ["B", "2i", 0.2033, 0.3165, 0.8331], ["B", "2i", 0.2555, 0.6805, 0.5662], ["B", "2i", 0.4039, 0.5055, 0.9057], ["O", "2i", 0.1292, 0.1389, 0.8815], ["O", "2i", 0.1761, 0.4931, 0.6342], ["O", "2i", 0.2198, 0.8513, 0.3798], ["O", "2i", 0.3032, 0.3276, 0.9675], ["O", "2i", 0.3585, 0.5832, 0.0841], ["O", "2i", 0.3617, 0.6862, 0.7013]], "relaxed_in": "r²SCAN", "starting_structure": "a measured one from the Crystallography Open Database"}, "values": {"r²SCAN_gap_without_the_coupling_eV": 5.13, "r²SCAN_gap_with_the_coupling_eV": 5.13, "valence_top_at": "near k = (0.17, 0.46, −0.17)", "conduction_bottom_at": "Γ", "valence_spin_splitting_meV": 0, "valence_spin_splitting_coefficient_α_eV_Å": 0, "conduction_spin_splitting_meV": 0, "conduction_spin_splitting_coefficient_α_eV_Å": 0}, "ground_state": {"method": "r²SCAN", "program": "dft", "energy_above_hull_meV_per_atom": 6, "magnetic_order": "none"}, "notes_on_the_results": {"notes": ["Without the coupling, neither edge is a threefold level that lies clear of the other bands, so no split-off energy is given."]}, "run_times": {"this_property": ["r²SCAN+SOC single point with band energies (22 atoms, 48 k-points, with a search for the band edges over many further k-points): 22 s on 16 vCPUs (AMD EPYC)."]}}